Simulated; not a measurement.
{"material": "P2₁/m TaSe₃(10-1) on P6₃/mmc La(0001)", "family": "joints between two conductors", "design": {"substrate": "La", "film": "TaSe3", "fit": 1}, "method": "Our DFT code. r²SCAN+rVV10 with PAW at 480 eV and a dipole correction, on two stoichiometric slabs that meet at one interface, in vacuum. Each slab is about 12 Å thick. The learned potential PET-MAD, with D3, thins the strained film, relaxes each slab's far face, and searches the placings of a few stored endings. It moves a magnetic metal, and some other magnets, only as a whole, and those thin as a usual metal does. For up to three pairs of endings, DFT then relaxes up to 6 Å on each side of the interface, with the rest of the film rigid, and the same atoms of each slab alone. The values are those of the pair with the highest work of separation less the cost of its two cuts, which is the potential's less what the bare slabs gain in DFT. The crystals were relaxed once beforehand in VASP's r²SCAN+rVV10, and PET-MAD ranked their faces.", "check_against_measurements": {"summary": "The works were compared with published values for 30 pairs. The 6 pairs of solid elements, whose values rest on estimated surface energies, were 0.27 J/m² off (root mean square), but the 24 of a metal on a carbide, nitride or boride, mostly measured as liquid drops and then raised by 28% (the median by which the solid metals' calculated surface energies exceed their liquids' measured surface tensions), were 1.3 J/m² too high on average, and their differences hardly beat predicting none (1.15 against 1.26 J/m²). The work functions of 41 faces, nearly all of elements, were 0.31 eV off, and 0.11 eV too low on average. Works between other compounds, and the distance, are unchecked. About a fifth of the library was added after this comparison: most of its magnets, ordered alloys and semimetals, every crystal of over 24 atoms, and those with Pr, Nd or a noble gas.", "properties": {"work of separation": {"bar": "missed, with an error in a change of 1.18 J/m², against a bar of 0.45 and 1.44 for predicting no change", "least_change_taken_as_resolved": "1.45 J/m²"}, "contact potential": {"bar": "missed, with an error in a change of 0.41 eV, against a bar of 0.30 and 0.82 for predicting no change", "least_change_taken_as_resolved": "0.45 eV"}}}, "no_result": "In the learned potential PET-MAD the two crystals' atoms mix at once, so the search found no abrupt interface."}